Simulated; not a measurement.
{"formula": "La5Au2Ga", "space_group": "I4/mcm", "property": "electric field gradients and quadrupole couplings", "method": {"name": "r²SCAN", "program": "dft", "known_error": "These runs use the DFT code's usual PAW data, as the ground state did."}, "notes": ["The gradients are for atoms at rest. Vzz is the tensor's principal value of largest size. A coupling is the size of eQVzz/h, for the isotope's tabulated quadrupole moment Q (Stone, IAEA, INDC(NDS)-0833, 2021). A site's number counts its element's sites in the structure's order.", "Spin–orbit coupling is left out, which can move the gradients at and beside Au. In our tests it moved some heavy elements' by next to nothing, and Bi's in Bi₂Se₃ by over half.", "The gradients are those of the magnetic state, whose order, uneven filling of the orbitals or slight distortion can give a site a gradient or an asymmetry that the structure's symmetry forbids. Where it makes a site's atoms differ, the largest is given. An NQR line leaves out the hyperfine field of that order, which would split it."], "caution": "Some of these results are doubtful; see the notes after them.", "structure": {"cell": {"a": 8.398, "c": 13.462}, "sites": [["La", "4c", 0, 0, 0], ["La", "16l", 0.1612, 0.6612, 0.149], ["Au", "8h", 0.3682, 0.8682, 0], ["Ga", "4a", 0, 0, 0.25]], "relaxed_in": "r²SCAN", "starting_structure": "a calculated one from the Alexandria database"}, "values": {"sites": {"La1": {"Vzz_1e21_V_per_m2": -1.37, "asymmetry": 0.0, "isotope": "139La", "quadrupole_coupling_size_MHz": 6.83, "highest_NQR_line_MHz": 1.46}, "La2": {"Vzz_1e21_V_per_m2": 8.9, "asymmetry": 0.62, "isotope": "139La", "quadrupole_coupling_size_MHz": 44.3, "highest_NQR_line_MHz": 9.11}, "Au": {"Vzz_1e21_V_per_m2": -10.5, "asymmetry": 0.93, "Vzz_axis": "at right angles to c (towards a neighbouring Au)", "isotope": "197Au", "quadrupole_coupling_size_MHz": 139, "highest_NQR_line_MHz": 78.8}, "Ga": {"Vzz_1e21_V_per_m2": -0.59, "asymmetry": 0.0, "isotope": "69Ga", "quadrupole_coupling_size_MHz": 2.46, "highest_NQR_line_MHz": 1.23}}}, "ground_state": {"method": "r²SCAN", "program": "dft", "energy_above_hull_meV_per_atom": 35, "magnetic_order": "ferromagnetic", "kind_of_order_is_decided_in_this_method": false}, "notes_on_the_results": {"notes": ["By Löwdin's projections in the DFT code, Au's d orbitals hold 9.53 electrons, and dxy + dx²−y² − (dxz + dyz)/2 − dz² is 0.00, with z along the axis of Vzz. These counts move charge from anions to cations, so they compare only between sites with like neighbours, and to about 0.03 electron. A positive imbalance makes Vzz more positive, but uneven p orbitals, which aren't counted, often outweigh it.", "The gradient at Au is less sure than the known error says. Those of linear gold(I) were 11 to 38% too small, and those of square-planar gold(III) up to 1.9 mm/s off, most of all where the measured one is near zero.", "At La1, La2 and Ga, a coarser mesh of k-points may change the gradient by up to a quarter, or by 0.04 × 10²¹ V/m² where it is small.", "Where the asymmetry is near 1, Vzz's sign and axis say little.", "The remaining notes are on the crystal's structure and ground state.", "DFT often gives a metal weak moments that the real one lacks, so this one's may not be real."]}, "run_times": {"this_property": ["r²SCAN single point with electric field gradients (16 atoms, 432 k-points, spin-polarised): 1.9 min on 16 vCPUs (Intel Xeon).", "r²SCAN single point with electric field gradients on a coarser k-mesh as a check (16 atoms, 200 k-points, spin-polarised): 6.8 min on 4 vCPUs (Intel Xeon).", "r²SCAN single point (16 atoms, 200 k-points, spin-polarised): 1.9 min on 16 vCPUs (Intel Xeon).", "Together these used 87 vCPU-minutes."]}}